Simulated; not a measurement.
{"formula": "La5Pb3S", "space_group": "P6_3/mcm", "property": "orbital make-up of the electronic states", "method": {"name": "r²SCAN, with Löwdin's projections of the states", "program": "our DFT code", "known_error": "In our tests on 61 crystals, our DFT code and VASP agreed within 0.05 eV on a centre and 1 point on a share nine times in ten, but another choice of orbitals often changes a share by 10 to 60% of itself, and typically moves a centre by 0.1 eV, or by 0.3 for an early metal's d and 0.7 for a metal's p."}, "notes": ["Our DFT code projects the states on free atoms' orbitals, made orthogonal by Löwdin's method, and our own script averages over energy, so counts and shares are approximate.", "A shell's centre is the mean energy of the middle 80% of its filled states, over all its element's atoms, and its marks are the means around their 10% and 90% points. Its count includes its share of the bonds, so a formally empty shell has one too.", "Energies are from the Fermi level, and states are counted down to −12 eV, or −17 for La 5d, Pb 6s, Pb 6p and S 3p. A shell may have gaps between its marks, so its centre is a mean and needn't be a level. Weight in a distant band can pull a mark far out, and the centre too.", "Densities of states are of both spins, and are converged to about 5%, except beside narrow peaks and in dips. Those at the Fermi level are averaged over about 0.1 eV, so beside a steep edge they take in its tail.", "The rest of the states lies in shells that aren't named, such as most elements' outer s, or in no orbital, as between the atoms. Most metals' empty p shells aren't projected on, so their neighbours' counts and shares take in part of that weight.", "The d shell of La is wide enough to take in part of the neighbours' states, so its weight in the filled states and at the Fermi level can be too high.", "The f shell of La is empty in the free atom, so its count is mixed in from other states, and its weight in the filled states and at the Fermi level depends much on the projection.", "These states are calculated without spin–orbit coupling, which would split Pb 6p."], "caution": "The crystal's structure or ground state is in some doubt; see the notes after the results.", "structure": {"cell": {"a": 9.669, "c": 7.155}, "sites": [["La", "4d", "1/3", "2/3", 0], ["La", "6g", 0.2435, 0, 0.25], ["Pb", "6g", 0.6047, 0, 0.25], ["S", "2b", 0, 0, 0]], "relaxed_in": "r²SCAN", "starting_structure": "a calculated one from the Materials Project"}, "values": {"filled_shells": {"La 5d": {"electrons_per_atom": 2.0, "centre_eV": -1.98, "lower_mark_eV": null, "upper_mark_eV": -0.4}, "La 4f": {"electrons_per_atom": 0.1, "centre_eV": -1.49, "lower_mark_eV": -4.7, "upper_mark_eV": -0.4}, "Pb 6s": {"electrons_per_atom": 1.5, "centre_eV": -8.33, "lower_mark_eV": -8.7, "upper_mark_eV": -7.7}, "Pb 6p": {"electrons_per_atom": 3.0, "centre_eV": -1.51, "lower_mark_eV": -2.5, "upper_mark_eV": -0.7}, "S 3p": {"electrons_per_atom": 4.5, "centre_eV": -4.42, "lower_mark_eV": -4.9, "upper_mark_eV": -3.3}}, "states_at_the_fermi_level_per_eV_per_atom": 0.49, "mean_states_per_eV_per_atom_in_ranges_from_the_fermi_level": {"−1.5 to 0 eV": 0.78, "−0.3 to 0 eV": 0.33, "0 to 0.3 eV": 0.8, "0 to 1.5 eV": 1.06}, "shares_at_the_fermi_level_percent": {"La 5d": 83, "Pb 6p": 6, "La 4f": 6, "S 3p": 1, "the rest": 4}, "states_at_the_fermi_level_per_eV_per_atom_of_its_element": {"La 5d": 0.73, "La 4f": 0.05, "Pb 6s": 0.005, "Pb 6p": 0.087, "S 3p": 0.026}}, "ground_state": {"method": "r²SCAN", "program": "our DFT code", "energy_above_hull_meV_per_atom": 0, "magnetic_order": "ferromagnetic", "kind_of_order_is_decided_in_this_method": false}, "notes_on_the_results": {"notes": ["Part of La 5d lies far down, among the s bands, which pull its lower mark down to −6.9 eV, so that isn't given as a value.", "Within 1.5 eV of the Fermi level the density of states, per eV and atom and averaged over about 0.1 eV, is highest (3.41) at the upper end of that range. Within 1.5 eV of the Fermi level it is lowest (0.26) at −0.35 eV.", "The remaining notes are on the crystal's structure and ground state.", "The magnetic order is undecided, since a rougher run with opposed spins, which are slight within the atomic spheres, ended near or below parallel spins and wasn't followed up. DFT often gives a metal weak moments that the real one lacks, so this one's may not be real."]}, "run_times": {"this_property": ["Our DFT code, r²SCAN single point with density of states (18 atoms, 5×5×5 k-mesh, 576-point k-mesh for the density of states, spin-polarised): 2.0 min on 16 vCPUs (AMD EPYC)."]}}